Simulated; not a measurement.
{"series": "The residual resistivity of IrAl (CsCl type) with N between the sites (begun at the place that a DFT search chose)", "what_changes": "their number", "about": "These values are gathered from the members' own records, and the series may have further members that aren't given here. A pair of members is compared in the methods that have both. The methods disagree on it if two put it in opposite orders, each by more than any stated margin, and it's otherwise too close to tell if one is within that margin. Signs are counted likewise. A percentage is null where the mean size is within the margin. Agreement between methods doesn't show that they're right.", "quantities": [{"quantity": "the residual resistivity, in µΩ·cm", "methods_and_checks": ["The Kubo–Greenwood formula on plane-wave DFT in VASP, with our own extrapolation from an added scattering rate η to none, in three random supercells of about 200 sites, with their atoms at rest after relaxations by a learned potential and then PBEsol. The cells' scatter leaves a value unsure by several per cent or more, in all the methods alike, so close members' order is unsure. We didn't calculate whether a crystal would hold so much disorder. We compared about 680 of our results with about 3 defects for each 100 sites, in PBEsol, with the dilute limit by another method and program, which they needn't match exactly. In hosts with ample carriers, about 530 defects with no spin gave a median of 0.99 times that limit, with four fifths between 0.78 and 1.22 times, and all between 0.3 and 2.5. Another 70 weak scatterers, whose limit is under 5 µΩ·cm, gave 0.8 to 2.3 times, and 34 that were run with spin 0.2 to 1.9. In semimetals and other hosts with few carriers, 46 gave 0.1 to 3.3 times. That leaves out the cases that we call unresolved and ten whose guests lay in another place, and no larger amount was compared. The functionals share these errors, so their spread is no bound on them. This method narrowly passed its lab check on crystals. r²SCAN (or PBEsol, for three with moments) was off by a factor of 1.32 on average, where our limit for passing is 1.35, against the measured residual resistivities of 21 crystals with 2 to 26% of vacancies or solutes. It gave 0.6 to 1.3 times the measured value, but 3.5 times for one nitride whose perfect crystal is unstable. It put in the right order all ten pairs that differ only in amount, and whose measured values differ by over 20%. None had interstitials or exchanged atoms, and none was of NiAl, TiN, Ru, Mo, Rh or Ir."], "members": [{"member": "2.8 for each 100 of all its sites", "note": "In r²SCAN, PBEsol and LDA the cells differ so much that the value is over 15% unsure. In r²SCAN, PBEsol and LDA a higher range of η moves the value by over 20%. Spin–orbit coupling, which these values lack, raised the resistivity of a lone defect of their sort by 18% in our other runs. ", "r²SCAN": 60.6, "PBEsol": 60.4, "LDA": 59.7}, {"member": "6.1 for each 100 of all its sites", "note": "Spin–orbit coupling, which these values lack, raised the resistivity of a lone defect of their sort by 18% in our other runs. A cell changed its shape by 4%, which a film's surroundings might not allow. A relaxation stopped early, with forces of up to 0.23 eV/Å and pressures of up to 0.0 GPa.", "r²SCAN": 104.0, "PBEsol": 102.0, "LDA": 101.0}, {"member": "11.8 for each 100 of all its sites", "note": "Spin–orbit coupling, which these values lack, raised the resistivity of a lone defect of their sort by 18% in our other runs. A relaxation stopped early, with forces of up to 0.44 eV/Å and pressures of up to 0.1 GPa.", "r²SCAN": 195.0, "PBEsol": 186.0, "LDA": 184.0}], "agreement": {"margin": 2.0, "all methods": {"on_each_member's_sign": {"agree": 3, "disagree": 0}, "on_each_pair's_order": {"agree": 3, "disagree": 0}}, "PBEsol against r²SCAN": {"on_each_member's_sign": {"agree": 3, "disagree": 0}, "on_each_pair's_order": {"agree": 3, "disagree": 0}, "mean_difference": -3.73, "mean_absolute_difference_as_percent_of_the_mean_size": 3.1, "mean_absolute_difference_in_changes_between_members_as_percent_of_their_mean_size": 6.5}, "LDA against r²SCAN": {"on_each_member's_sign": {"agree": 3, "disagree": 0}, "on_each_pair's_order": {"agree": 3, "disagree": 0}, "mean_difference": -4.97, "mean_absolute_difference_as_percent_of_the_mean_size": 4.1, "mean_absolute_difference_in_changes_between_members_as_percent_of_their_mean_size": 7.5}}}]}